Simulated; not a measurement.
{"formula": "Pd2Pt9Sb", "space_group": "P4/mmm", "property": "electric field gradients and quadrupole couplings", "method": {"name": "r²SCAN", "program": "our DFT code", "known_error": "These runs use's own PAW data, which differ from the ground state's."}, "notes": ["The gradients are for atoms at rest. Vzz is the tensor's principal value of largest size. A coupling is the size of eQVzz/h, for the isotope's tabulated quadrupole moment Q (Stone, IAEA, INDC(NDS)-0833, 2021). A site's number counts its element's sites in the structure's order.", "Spin–orbit coupling is left out, which can move the gradients at and beside Pt and Sb. In our tests it moved some heavy elements' by next to nothing, and Bi's in Bi₂Se₃ by over half."], "caution": "Some of these results are doubtful; see the notes after them.", "values": {"sites": {"Pd": {"Vzz_1e21_V_per_m2": -1.45, "asymmetry": 0.0, "isotope": "105Pd", "quadrupole_coupling_size_MHz": 23.2, "highest_NQR_line_MHz": 6.96}, "Pt1": {"Vzz_1e21_V_per_m2": -18.3, "asymmetry": 0.0, "Vzz_axis": "along c"}, "Pt2": {"Vzz_1e21_V_per_m2": 4.53, "asymmetry": 0.17, "Vzz_axis": "at right angles to c"}, "Pt3": {"Vzz_1e21_V_per_m2": 4.29, "asymmetry": 0.0, "Vzz_axis": "along c"}, "Pt4": {"Vzz_1e21_V_per_m2": -7.35, "asymmetry": 0.19, "Vzz_axis": "at right angles to c"}, "Sb": {"Vzz_1e21_V_per_m2": -2.33, "asymmetry": 0.0, "isotope": "121Sb", "quadrupole_coupling_size_MHz": 30.6, "highest_NQR_line_MHz": 9.17}}}, "structure": {"cell": {"a": 3.995, "c": 11.739}, "sites": [["Pd", "2g", 0, 0, 0.3378], ["Pt", "1c", 0.5, 0.5, 0], ["Pt", "2e", 0, 0.5, 0.5], ["Pt", "2h", 0.5, 0.5, 0.3359], ["Pt", "4i", 0, 0.5, 0.1706], ["Sb", "1a", 0, 0, 0]], "relaxed_in": "r²SCAN", "starting_structure": "a calculated one from the Alexandria database"}, "ground_state": {"method": "r²SCAN", "program": "our DFT code", "energy_above_hull_meV_per_atom": 52, "magnetic_order": "none"}, "notes_on_the_results": {"notes": ["By Löwdin's projections in our DFT code, Pt1's d orbitals hold 9.08 electrons, and dxy + dx²−y² − (dxz + dyz)/2 − dz² is 0.00, with z along the axis of Vzz; Pt2's d orbitals hold 8.95 electrons, and dxy + dx²−y² − (dxz + dyz)/2 − dz² is +0.08, with z along the axis of Vzz; Pt4's d orbitals hold 9.03 electrons, and dxy + dx²−y² − (dxz + dyz)/2 − dz² is +0.04, with z along the axis of Vzz. These counts move charge from anions to cations, so they compare only between sites with like neighbours, and to about 0.03 electron. A positive imbalance makes Vzz more positive, but uneven p orbitals, which aren't counted, often outweigh it.", "The gradient at Pd, Pt1, Pt2, Pt3 and Pt4 is what is left of large parts that cancel. In our repeats of gradients over 0.3 × 10²¹ V/m² that passed our other checks, our DFT code's and VASP's sizes differed by over a quarter at 3 of 36 sites of Pd.", "At Pd and Sb, a coarser mesh of k-points may change the gradient by up to a quarter, or by 0.04 × 10²¹ V/m² where it is small.", "We haven't compared a gradient at Pt1, Pt2, Pt3 and Pt4 with measurement, so the known error doesn't cover it."]}, "run_times": {"this_property": ["Our DFT code, r²SCAN single point with electric field gradients (12 atoms, 968 k-points): 49 s on 4 vCPUs (Intel Xeon).", "Our DFT code, r²SCAN single point with electric field gradients on a coarser k-mesh as a check (12 atoms, 486 k-points): 52 s on 4 vCPUs (Intel Xeon).", "Our DFT code, r²SCAN single point (12 atoms, 486 k-points): 73 s on 4 vCPUs (Intel Xeon).", "Together these used 12 vCPU-minutes."]}}